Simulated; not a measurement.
{"formula": "MnCO3", "space_group": "Pnma", "property": "Bader charges", "method": {"name": "r²SCAN+U (U = 1.7 eV on Mn), with Bader's analysis of the density", "program": "our DFT code", "known_error": "In our tests on over 100 crystals, our DFT code's and VASP's mean charges of an element differed by 0.01 e in the median, and by about 0.3 e at most, in perchlorates, where our DFT code's match a calculation with all the electrons."}, "notes": ["A Bader charge is not an oxidation state: in a salt it's usually smaller, and in an alloy it also counts how the atoms share the space.", "Our own script averages the atoms' charges, and gives any maximum of the density on a bond between two like atoms of a non-metal or metalloid to those atoms.", "The remaining notes are on the crystal's structure and ground state.", "In our tests on oxides of divalent Mn or Ni, the gap in r²SCAN with a U was mostly too narrow, by up to 1.8 eV.", "r²SCAN+U can choose the wrong magnetic order, or give one to a crystal that really has none."], "structure": {"cell": {"a": 6.133, "b": 7.865, "c": 4.414}, "sites": [["Mn", "4a", 0, 0, 0], ["C", "4c", 0.134, 0.25, 0.4915], ["O", "4c", 0.0456, 0.25, 0.2288], ["O", "8d", 0.1815, 0.1081, 0.6216]], "relaxed_in": "r²SCAN+U (U = 1.7 eV on Mn)", "starting_structure": "a calculated one from the Open Quantum Materials Database"}, "values": {"mean_charges_e": {"Mn": 1.62, "C": 2.37, "O": -1.33}, "mean_basin_volumes_Å3": {"Mn": 10.1, "C": 2.9, "O": 13.4}}, "ground_state": {"method": "r²SCAN+U", "program": "our DFT code", "energy_above_hull_meV_per_atom": 32, "magnetic_order": "antiferromagnetic"}, "notes_on_the_results": {"notes": ["The remaining notes are on the crystal's structure and ground state.", "The crystal lies 32 meV per atom above another structure of this formula, a measured one (COD 2101387) in space group R-3c."]}, "run_times": {"this_property": ["Our DFT code, r²SCAN+U single point with Bader charges (20 atoms, 200 k-points, spin-polarised): 31 s on 16 vCPUs (AMD EPYC)."]}}